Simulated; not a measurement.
{"formula": "SrMg2AuGe", "space_group": "I4mm", "property": "orbital make-up of the electronic states", "method": {"name": "r²SCAN, with Löwdin's projections of the states", "program": "our DFT code", "known_error": "In our tests on 61 crystals, our DFT code and VASP agreed within 0.05 eV on a centre and 1 point on a share nine times in ten, but another choice of orbitals often changes a share by 10 to 60% of itself, and typically moves a centre by 0.1 eV, or by 0.3 for an early metal's d and 0.7 for a metal's p."}, "notes": ["Our DFT code projects the states on free atoms' orbitals, made orthogonal by Löwdin's method, and our own script averages over energy, so counts and shares are approximate.", "A shell's centre is the mean energy of the middle 80% of its filled states, over all its element's atoms, and its marks are the means around their 10% and 90% points. Its count includes its share of the bonds, so a formally empty shell has one too.", "Energies are from the Fermi level, and states are counted down to −12 eV, or −17 for Ge 4s and Ge 4p. A shell may have gaps between its marks, so its centre is a mean and needn't be a level. Weight in a distant band can pull a mark far out, and the centre too.", "Densities of states are of both spins, and are converged to about 5%, except beside narrow peaks and in dips. Those at the Fermi level are averaged over about 0.1 eV, so beside a steep edge they take in its tail.", "The empty d shell of Sr is projected on for the shares, and not for the counts.", "The d shell of Sr is wide enough to take in part of the neighbours' states, so its weight at the Fermi level can be too high.", "These states are calculated without spin–orbit coupling, which would split Au 5d."], "caution": "Some of these results are doubtful; see the notes after them.", "values": {"filled_shells": {"Au 5d": {"electrons_per_atom": 9.8, "centre_eV": -4.88, "lower_mark_eV": -5.2, "upper_mark_eV": -4.4}, "Ge 4s": {"electrons_per_atom": 1.7, "centre_eV": -8.2, "lower_mark_eV": -9.1, "upper_mark_eV": -3.6}, "Ge 4p": {"electrons_per_atom": 4.2, "centre_eV": -1.91, "lower_mark_eV": -4.6, "upper_mark_eV": -0.5}}, "states_at_the_fermi_level_per_eV_per_atom": 0.36, "mean_states_per_eV_per_atom_in_ranges_from_the_fermi_level": {"−1.5 to 0 eV": 0.47, "−0.3 to 0 eV": 0.37, "0 to 0.3 eV": 0.36, "0 to 1.5 eV": 0.28}, "shares_at_the_fermi_level_percent": {"Sr 4d": 29, "Ge 4p": 24, "Au 5d": 3, "Ge 4s": 1, "the rest": 43}, "states_at_the_fermi_level_per_eV_per_atom_of_its_element": {"Sr 4d": 0.52, "Au 5d": 0.049, "Ge 4s": 0.023, "Ge 4p": 0.42}}, "structure": {"cell": {"a": 4.454, "c": 11.754}, "sites": [["Sr", "2a", 0, 0, 0], ["Mg", "4b", 0, 0.5, 0.2413], ["Au", "2a", 0, 0, 0.3813], ["Ge", "2a", 0, 0, 0.6035]], "relaxed_in": "r²SCAN", "starting_structure": "a calculated one from the Open Quantum Materials Database"}, "ground_state": {"method": "r²SCAN", "program": "our DFT code", "energy_above_hull_meV_per_atom": 8, "magnetic_order": "none"}, "notes_on_the_results": {"notes": ["Within 1.5 eV of the Fermi level the density of states, per eV and atom and averaged over about 0.1 eV, is highest (0.62) at −0.65 eV. It stays above half of that from −1.78 to +0.47 eV, which reaches beyond those 1.5 eV. Within 1.5 eV of the Fermi level it is lowest (0.22) at +1.05 eV.", "The rest of the states lies in shells that aren't named, such as most elements' outer s, or in no orbital, as between the atoms. At the Fermi level it is so large that the named shells are a poor description. Most metals' empty p shells aren't projected on, so their neighbours' counts and shares take in part of that weight."]}, "run_times": {"this_property": ["Our DFT code, r²SCAN single point with density of states, 2 runs (5 atoms, 9×9×9 k-mesh, 16×16×16 k-mesh for the density of states): 21 s each on 16 vCPUs (AMD EPYC).", "Of these, the runs added for the analysis of the shells (methods run: r²SCAN) used 5.6 vCPU-minutes.", "Of these, the runs added for the analysis of the Fermi level (methods run: r²SCAN) used 5.6 vCPU-minutes.", "A calculation may also rest on runs that weren't added for it."]}}